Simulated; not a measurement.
{"formula": "CaZn2Ga3", "space_group": "Immm", "property": "plasma frequency and Fermi velocity", "method": {"name": "r²SCAN", "program": "The DFT code and BoltzTraP2 26.3.1", "known_error": "In our tests on 28 metals, its plasma frequencies missed the measured ones by 13% in the median and were mostly too high, most of all in the magnets Fe and FeSn, at 1.7 and 2.6 times the measured."}, "notes": ["BoltzTraP2 interpolated the bands from 1110 irreducible k-points. The sums over the Fermi surface are at 300 K, without spin–orbit coupling. The plasma frequency is Drude's, unscreened. All electrons are taken to have one mean free path λ, which isn't calculated. Correlations that make electrons heavier are left out."], "structure": {"cell": {"a": 4.371, "b": 7.476, "c": 13.703}, "sites": [["Ca", "4i", 0, 0, 0.3663], ["Zn", "4g", 0, 0.3361, 0], ["Zn", "4j", 0.5, 0, 0.1911], ["Ga", "4h", 0, 0.3372, 0.5], ["Ga", "8l", 0, 0.1967, 0.1687]], "relaxed_in": "r²SCAN", "starting_structure": "a calculated one from the Alexandria database"}, "values": {"plasma_frequency_eV": 5.37, "rms_fermi_velocity_1e5_m_per_s": 8.16, "resistivity_times_mean_free_path_1e-16_ohm_m2": 14.9, "lowest_plasma_frequency_eV": 3.95, "highest_plasma_frequency_eV": 6.53, "resistivity_times_mean_free_path_along_best_axis_1e-16_ohm_m2": 10.5, "resistivity_times_mean_free_path_along_worst_axis_1e-16_ohm_m2": 24.9}, "ground_state": {"method": "r²SCAN", "program": "dft", "energy_above_hull_meV_per_atom": 128, "magnetic_order": "none"}, "notes_on_the_results": {"notes": ["The plasma frequency is 6.53 eV along c, 5.31 along a and 3.95 along b, with a root mean square of 5.37. On their own k-mesh, these sums have 0.31 states per eV and atom at the Fermi level.", "The resistivity times λ is 10.5 × 10⁻¹⁶ Ω m² along c, 15.0 along a and 24.9 along b, with a harmonic mean of 14.9."]}, "run_times": {"this_property": ["r²SCAN single point with band energies, 7 runs (12 atoms, 243 k-points): from 11 s (bands at 454 k-points) to 49 s (bands at 1,110 k-points) on 16 vCPUs, summing to 2.9 min.", "BoltzTraP2, band interpolation and Boltzmann transport, 4 runs (12 atoms): from 5 s (6 bands, 77 irreducible k-points) to 15 s (7 bands, 1,110 irreducible k-points) on 4 vCPUs (Intel Xeon), summing to 37 s.", "Together these used 48 vCPU-minutes."]}}